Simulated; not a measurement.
{"formula": "Hf2ZrPd4As4", "space_group": "Pm", "property": "Bader charges", "method": {"name": "r²SCAN, with Bader's analysis of the density", "program": "our DFT code", "known_error": "In our tests on over 100 crystals, our DFT code's and VASP's mean charges of an element differed by 0.01 e in the median, and by about 0.3 e at most, in perchlorates, where our DFT code's match a calculation with all the electrons."}, "notes": ["Sites are numbered by element in the order of the structure's list, and are given only where an element's atoms differ by 0.05 e or more.", "A Bader charge is not an oxidation state: in a salt it's usually smaller, and in an alloy it also counts how the atoms share the space.", "Our own script averages the atoms' charges, and gives any maximum of the density on a bond between two like atoms of a non-metal or metalloid to those atoms.", "Electrons between the atoms, as in an electride, count as an atom's unless the density has a maximum there.", "The values leave out spin–orbit coupling."], "values": {"mean_charges_e": {"Hf": 1.76, "Zr": 1.66, "Pd": -0.47, "As": -0.83}, "charges_of_unlike_sites_e": {"Hf1": 1.72, "Hf2": 1.79, "Pd1": -0.4, "Pd2": -0.41, "Pd3": -0.54, "Pd4": -0.5, "As1": -0.61, "As2": -0.79, "As3": -1.02, "As4": -0.89}, "mean_basin_volumes_Å3": {"Hf": 13.9, "Zr": 13.8, "Pd": 18.2, "As": 21.0}}, "structure": {"cell": {"a": 6.609, "b": 3.902, "c": 7.694, "beta": 90.54}, "sites": [["Hf", "1a", 0, 0, 0], ["Hf", "1b", 0.424, 0.5, 0.4897], ["Zr", "1a", 0.5046, 0, 0.8686], ["Pd", "1a", 0.1085, 0, 0.6179], ["Pd", "1a", 0.5915, 0, 0.2443], ["Pd", "1b", 0.3224, 0.5, 0.1219], ["Pd", "1b", 0.8154, 0.5, 0.7407], ["As", "1a", 0.1838, 0, 0.3047], ["As", "1a", 0.7062, 0, 0.5543], ["As", "1b", 0.215, 0.5, 0.8065], ["As", "1b", 0.7301, 0.5, 0.0639]], "relaxed_in": "r²SCAN", "starting_structure": "a calculated one from the Open Quantum Materials Database"}, "ground_state": {"method": "r²SCAN", "program": "our DFT code", "energy_above_hull_meV_per_atom": 0, "magnetic_order": "none"}, "run_times": {"this_property": ["Our DFT code, r²SCAN single point with Bader charges (11 atoms, 450 k-points): 38 s on 16 vCPUs (AMD EPYC)."]}}